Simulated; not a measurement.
{"formula": "TiNbSi", "space_group": "P-62m", "property": "Bader charges", "method": {"name": "r²SCAN, with Bader's analysis of the density", "program": "our DFT code", "known_error": "In our tests on over 100 crystals, our DFT code's and VASP's mean charges of an element differed by 0.01 e in the median, and by about 0.3 e at most, in perchlorates, where our DFT code's match a calculation with all the electrons."}, "notes": ["Sites are numbered by element in the order of the structure's list, and are given only where an element's atoms differ by 0.05 e or more.", "A Bader charge is not an oxidation state: in a salt it's usually smaller, and in an alloy it also counts how the atoms share the space.", "Our own script averages the atoms' charges, and gives any maximum of the density on a bond between two like atoms of a non-metal or metalloid to those atoms.", "Electrons between the atoms, as in an electride, count as an atom's unless the density has a maximum there."], "values": {"mean_charges_e": {"Ti": 1.16, "Nb": 0.6, "Si": -1.76}, "charges_of_unlike_sites_e": {"Si1": -1.95, "Si2": -1.67}, "mean_basin_volumes_Å3": {"Ti": 10.6, "Nb": 16.8, "Si": 20.1}}, "structure": {"cell": {"a": 6.799, "c": 3.561}, "sites": [["Ti", "3f", 0.253, 0, 0], ["Nb", "3g", 0.5861, 0, 0.5], ["Si", "1b", 0, 0, 0.5], ["Si", "2c", "1/3", "2/3", 0]], "relaxed_in": "r²SCAN", "starting_structure": "a calculated one from the Open Quantum Materials Database"}, "ground_state": {"method": "r²SCAN", "program": "our DFT code", "energy_above_hull_meV_per_atom": 0, "magnetic_order": "none"}, "run_times": {"this_property": ["Our DFT code, r²SCAN single point with Bader charges (9 atoms, 896 k-points): 38 s on 4 vCPUs (AMD EPYC)."]}}